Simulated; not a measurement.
{"formula": "Mo5Ge3C", "space_group": "P6_3/mcm", "property": "orbital make-up of the electronic states", "method": {"name": "r²SCAN, with Löwdin's projections of the states", "program": "our DFT code", "known_error": "In our tests on 61 crystals, our DFT code and VASP agreed within 0.05 eV on a centre and 1 point on a share nine times in ten, but another choice of orbitals often changes a share by 10 to 60% of itself, and typically moves a centre by 0.1 eV, or by 0.3 for an early metal's d and 0.7 for a metal's p."}, "notes": ["Our DFT code projects the states on free atoms' orbitals, made orthogonal by Löwdin's method, and our own script averages over energy, so counts and shares are approximate.", "A shell's centre is the mean energy of the middle 80% of its filled states, over all its element's atoms, and its marks are the means around their 10% and 90% points. Its count includes its share of the bonds, so a formally empty shell has one too.", "Energies are from the Fermi level, and states are counted down to −17 eV. A shell may have gaps between its marks, so its centre is a mean and needn't be a level. Weight in a distant band can pull a mark far out, and the centre too.", "Densities of states are of both spins, and are converged to about 5%, except beside narrow peaks and in dips. Those at the Fermi level are averaged over about 0.1 eV, so beside a steep edge they take in its tail.", "The rest of the states lies in shells that aren't named, such as most elements' outer s, or in no orbital, as between the atoms. Most metals' empty p shells aren't projected on, so their neighbours' counts and shares take in part of that weight."], "values": {"filled_shells": {"Mo 4d": {"electrons_per_atom": 5.3, "centre_eV": -3.13, "lower_mark_eV": -7.2, "upper_mark_eV": -0.5}, "Ge 4s": {"electrons_per_atom": 1.2, "centre_eV": -10.08, "lower_mark_eV": -11.4, "upper_mark_eV": -6.5}, "Ge 4p": {"electrons_per_atom": 2.7, "centre_eV": -4.37, "lower_mark_eV": -7.0, "upper_mark_eV": -2.4}, "C 2p": {"electrons_per_atom": 3.1, "centre_eV": -5.41, "lower_mark_eV": -7.0, "upper_mark_eV": -2.6}}, "states_at_the_fermi_level_per_eV_per_atom": 0.65, "mean_states_per_eV_per_atom_in_ranges_from_the_fermi_level": {"−1.5 to 0 eV": 0.57, "−0.3 to 0 eV": 0.77, "0 to 0.3 eV": 0.66, "0 to 1.5 eV": 0.65}, "shares_at_the_fermi_level_percent": {"Mo 4d": 92, "Ge 4p": 3, "Ge 4s": 1, "C 2p": 1, "the rest": 3}, "states_at_the_fermi_level_per_eV_per_atom_of_its_element": {"Mo 4d": 1.07, "Ge 4s": 0.019, "Ge 4p": 0.067, "C 2p": 0.047}}, "structure": {"cell": {"a": 7.413, "c": 5.303}, "sites": [["Mo", "4d", "1/3", "2/3", 0], ["Mo", "6g", 0.2267, 0, 0.25], ["Ge", "6g", 0.5965, 0, 0.25], ["C", "2b", 0, 0, 0]], "relaxed_in": "r²SCAN", "starting_structure": "a calculated one from the Materials Project"}, "ground_state": {"method": "r²SCAN", "program": "our DFT code", "energy_above_hull_meV_per_atom": 78, "magnetic_order": "none"}, "notes_on_the_results": {"notes": ["Within 1.5 eV of the Fermi level the density of states, per eV and atom and averaged over about 0.1 eV, is highest (0.87) at −0.25 eV. Within 1.5 eV of the Fermi level it is lowest (0.40) at the lower end of that range."]}, "run_times": {"this_property": ["Our DFT code, r²SCAN single point with density of states (18 atoms, 252 k-points, 1,300-point k-mesh for the density of states): 24 s on 16 vCPUs (AMD EPYC)."]}}